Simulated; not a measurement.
{"subject": "InSb with Te on 3.12% of the Sb sites (4.5×10²⁰ cm⁻³)", "series": ["Dopants on 3.12% of the Sb sites of InSb (4.5×10²⁰ cm⁻³)", "Te on Sb in InSb"], "host": {"name": "InSb", "space_group": "F-43m", "conventional_vectors_ang": {"a": [6.521, 0.0, 0.0], "b": [0.0, 6.521, 0.0], "c": [0.0, 0.0, 6.521]}, "about": "Its lattice was relaxed beforehand in our DFT code, with r²SCAN+rVV10.", "conduction_edge_at": "Γ", "valence_edge_at": "Γ"}, "cell": {"about": "One neutral dopant in a periodic cell with the undoped lattice, so the dopants form an ordered array, all of them substitutional, with no pairs, clusters or compensating defects. It doesn't show whether so much can be dissolved, or how much of it would be active in a real sample. In particular, one neutral dopant can't form a negative DX centre by taking another's electron.", "formula": "In32Sb31Te", "nearest_dopants_apart_ang": 13.0, "vectors_ang": [[13.041, 0.0, 0.0], [0.0, 13.041, 0.0], [0.0, 0.0, 13.041]]}, "structure": {"method": "r²SCAN in VASP 6.6.1 (our patched build), on a k-mesh of 3×3×3, through Γ, with our own optimiser. PBEsol first relaxed 6 starts with no symmetry in a cell of 64 atoms: the dopant on its site, with its neighbours moved out or in, with a bond broken in either of two ways, and shaken. r²SCAN then relaxed the lowest few there, each with the symmetry that it nearly had, and the best once more with no symmetry and a bond stretched. A form with less symmetry is taken only if it's lower by about 0.03 eV. In r²SCAN, a dopant whose valence differs from the replaced atom's began with a moment, and unless one is given lost it, or was lower without it. A hybrid's own relaxation, which wasn't run, might trap a carrier that this leaves free.", "site": "Sb site, beside 4 In", "point_group": "-43m", "keeps_the_site's_symmetry": true, "dopant's_move_ang": 0.0, "bonds_ang": ["In 2.932", "In 2.932", "In 2.932", "In 2.932"], "the_replaced_atom's_bonds_ang": ["In 2.824", "In 2.824", "In 2.824", "In 2.824"], "atoms_near_the_dopant_ang": ["Te 0.000 0.000 0.000", "In 1.693 -1.693 1.693", "In 1.693 1.693 -1.693", "In -1.693 -1.693 -1.693", "In -1.693 1.693 1.693"]}, "lattice_strain": {"method": "r²SCAN in VASP 6.6.1 (our patched build): the doped cell's stress, less the undoped cell's and corrected for the plane waves' cutoff and the forces left on its atoms, over the host's stiffness. This is the strain that would free the cell, to first order, averaged over the dopant's orientations. It includes the free carriers' own effect. The bands below are at the undoped lattice, and the gap's further change is the undoped host's under this strain, in r²SCAN.", "known_error": "Against measured lattices, for 17 dopants in Si, Ge, diamond, GaAs, GaSb and two oxides, the median error in the strain over the dopants' density was 0.25 Å³, or 9%, with every sign right, which passed our check. In those oxides, Nb's in SrTiO₃ was 1% too large, and Sn's in In₂O₃ 37% too small. It has no layered host. ", "mean_linear_strain_percent": 0.216, "linear_strain_over_the_dopants'_density_ang3": 4.78, "gap's_further_change_eV": -0.039}, "bands": {"method": "Each method is a self-consistent run in VASP 6.6.1 (our patched build) on the structure above, with a Gaussian smearing of 0.08 eV and no spin–orbit coupling. Our own script unfolds its orbitals by projecting them on the host's Bloch states. A doped cell's band edge is where most of the weight of the host's edge state has gone, so the dopant's own states may lie in the gap beyond it. Where the dopant splits degenerate states, an edge or valley is the mean of those that fold onto one k-point of the cell. Changes are from the same cell with no dopant, and an edge's own shift is against the mean potential at the cores of the host's atoms beyond the dopant's neighbours. A share on an atom is that of the weight within all the atoms' spheres. Carriers count as free where over half of their orbital (or 35%, if that gives a whole number of them) lies on the host's few states nearest the edge, or nearly all on its nearest dozen, and the edge itself holds some. Two filled orbitals that share one such state evenly count as one. The plane waves reach 330 eV, with the PAW files In_d_GW, Sb_GW and Te_GW. The undoped host's Fermi surface for that many carriers comes from fine k-meshes of its primitive cell, in the same method, at 0 K, and gives the rigid bands' values. The unfolded band's shift and slope at 2 pairs of k-points then give the values with the dopant, and those with the same carriers in a uniform background in its place. Those points lie away from the array's Bragg planes, on HSE06's surface for the nearest of 0.5, 1, 2 or 3 carriers in the cell. An ordered array also slows an orbital just by mixing in the host's states that it folds nearby, as a random alloy wouldn't. So the slope is divided by that which the same mixture of up to 14 of the nearest would have in the rigid bands. The Fermi level and the edges keep the array's repulsion between those states, except among nearly level ones, whose mean is taken. The optical mass is ne²/ε₀ωp², with ωp unscreened, so a measured plasma edge lies lower by about √ε∞. It has no enhancement by phonons. None of these functionals has the carriers' dynamical screening, which narrows a real doped crystal's gap, and only the hybrid has part of their exchange. The absorption edge is the lowest vertical transition that the carriers don't block, whether or not it's allowed, with no excitons or band tails. The band that holds no carriers is taken to shift as its edge does. The array folds host states near the conduction edge onto each other, and the dopant's self-consistent potential mixes them. The scattering potential is the root-mean-square matrix element between those that first become nearly level, about 0.74 eV from the edge and 0.83 Å⁻¹ apart, times the cell's volume. Where a second band is nearly level at the same wavevector, the mean includes the element with it too, which may be zero by symmetry. In the Born approximation the rate of scattering between them goes as its square. It isn't a mobility, and says nothing of scattering between other states. It's left out where the dopant mixes them strongly with further levels.", "known_error": "The masses missed our check against measured plasma energies: for 10 pairs of host and dopant, HSE06's median error was 32%, and the meta-GGAs' 19 to 34%. In HSE06, Mo in In₂O₃ got no mass, and counts as a miss. P in Ge was within 1%, Sn in In₂O₃ about 10% too light, C in GaAs 45% too heavy, and Nb in SrTiO₃ 65% too light. Two labs' masses for Al in ZnO themselves differ by a factor of 1.8. The rise of the absorption edge, or of the Fermi level over the valence edge, missed our check: for 10 donors in oxides and GaN, HSE06's was always above the measured one, by a median of 0.24 eV, or 82%, and the meta-GGAs' by 0.23 to 0.29 eV. It had the right order in 39 of the 41 pairs of one lab's samples that differ by over 0.05 eV. The gap's narrowing by carriers missed our check: for Si in β-Ga₂O₃ and Zn in GaAs, HSE06 gave only about 12% of that inferred from measurements, and the meta-GGAs about 5%. In our tests on F in ZnO and Al in Si, a cutoff of 620 eV with finer grids moved the meta-GGAs' change of gap, Fermi level and mass by at most 1%. For Al in 54 atoms of Si, a finer k-mesh moved HSE06's by 3%, 1% and under 1%. The array's shape matters. For 147 dopants in two shapes of cell, scaled to one concentration, r²SCAN's change of gap differed by a median of 0.012 eV (28% of it), and for one in ten by over 0.04 eV, or more than its own size. Between two shapes of cell, for 120 donors and acceptors in r²SCAN, the dopant's effect on the Fermi level differed by a median of 0.006 eV (2% of its depth), and for one in ten by over 0.04 eV (9%). Its effect on the mass differed by under 4% of the mass for nine in ten. ", "HSE06, a screened hybrid": {"k_mesh": "2×2×2, shifted off Γ", "spin": "It was run without spin.", "outcome": "Each dopant gives 1 free electron to the host's conduction band, or 4.5×10²⁰ cm⁻³.", "undoped_gap_eV": 0.317, "gap_change_eV": -0.015, "conduction_edge": {"shift_eV": -0.075, "weight_kept_percent": 99, "on_the_dopant_percent": 1.4}, "valence_edge": {"shift_eV": -0.06, "weight_kept_percent": 99, "on_the_dopant_percent": 1.5}, "free_electrons": {"with_the_dopant": {"fermi_level_above_the_conduction_edge_eV": 0.983, "fermi_level_above_the_valence_edge_eV": 1.285, "absorption_edge's_rise_eV": 1.021, "optical_mass_in_electron_masses": 0.179, "unscreened_plasma_energy_eV": 1.86}, "undoped_in_a_uniform_background": {"gap_change_eV": -0.012, "fermi_level_above_the_conduction_edge_eV": 0.973, "absorption_edge's_rise_eV": 1.014, "optical_mass_in_electron_masses": 0.175, "unscreened_plasma_energy_eV": 1.89}, "undoped_with_rigid_bands": {"fermi_level_above_the_conduction_edge_eV": 0.979, "absorption_edge's_rise_eV": 1.031, "optical_mass_in_electron_masses": 0.176, "unscreened_plasma_energy_eV": 1.88, "states_at_the_fermi_level_per_eV_cm3": 2.5e+21}}, "band_at_the_fermi_surface": {"slope_over_the_undoped_band's": 0.98, "at_each_pair_of_k_points": [0.98, 0.98], "with_only_the_seven_nearest_put_down_to_the_array": 0.98, "with_the_array's_own_slowing": 0.96, "weight_kept_percent": 97, "on_the_dopant_percent": 2.6, "mostly_in_its_shell": "s", "on_the_replaced_atom_when_undoped_percent": 1.5}, "scattering_potential_for_electrons_eV_ang3": 66.0}, "r²SCAN, a meta-GGA": {"k_mesh": "6×6×6, shifted off Γ", "spin": "It was run without spin.", "outcome": "Each dopant gives 1 free electron to the host's conduction band, or 4.5×10²⁰ cm⁻³.", "gap_change_eV": -0.004, "conduction_edge": {"shift_eV": -0.065, "weight_kept_percent": 99, "on_the_dopant_percent": 1.2}, "valence_edge": {"shift_eV": -0.06, "weight_kept_percent": 99, "on_the_dopant_percent": 1.6}, "free_electrons": {"with_the_dopant": {"fermi_level_above_the_conduction_edge_eV": 0.946, "fermi_level_above_the_valence_edge_eV": 1.048, "absorption_edge's_rise_eV": 0.988, "optical_mass_in_electron_masses": 0.183, "unscreened_plasma_energy_eV": 1.84}, "undoped_in_a_uniform_background": {"gap_change_eV": -0.002, "fermi_level_above_the_conduction_edge_eV": 0.938, "absorption_edge's_rise_eV": 0.982, "optical_mass_in_electron_masses": 0.179, "unscreened_plasma_energy_eV": 1.87}, "undoped_with_rigid_bands": {"fermi_level_above_the_conduction_edge_eV": 0.942, "absorption_edge's_rise_eV": 0.988, "optical_mass_in_electron_masses": 0.179, "unscreened_plasma_energy_eV": 1.86, "states_at_the_fermi_level_per_eV_cm3": 2.6e+21}, "rigid_bands'_change_with_spin_orbit_coupling": {"fermi_level's_depth_eV": -0.122, "optical_mass_percent": -1}}, "band_at_the_fermi_surface": {"slope_over_the_undoped_band's": 0.98, "at_each_pair_of_k_points": [0.98, 0.98], "with_only_the_seven_nearest_put_down_to_the_array": 0.97, "with_the_array's_own_slowing": 0.96, "weight_kept_percent": 97, "on_the_dopant_percent": 2.4, "mostly_in_its_shell": "s", "on_the_replaced_atom_when_undoped_percent": 1.4}, "scattering_potential_for_electrons_eV_ang3": 58.0}, "TASK, a meta-GGA made for band gaps": {"k_mesh": "6×6×6, shifted off Γ", "spin": "It was run without spin.", "outcome": "Each dopant gives 1 free electron to the host's conduction band, or 4.5×10²⁰ cm⁻³.", "gap_change_eV": -0.004, "conduction_edge": {"shift_eV": -0.07, "weight_kept_percent": 99, "on_the_dopant_percent": 1.3}, "valence_edge": {"shift_eV": -0.066, "weight_kept_percent": 99, "on_the_dopant_percent": 1.5}, "free_electrons": {"with_the_dopant": {"fermi_level_above_the_conduction_edge_eV": 0.995, "fermi_level_above_the_valence_edge_eV": 1.394, "absorption_edge's_rise_eV": 1.056, "optical_mass_in_electron_masses": 0.195, "unscreened_plasma_energy_eV": 1.78}, "undoped_in_a_uniform_background": {"gap_change_eV": -0.009, "fermi_level_above_the_conduction_edge_eV": 0.991, "absorption_edge's_rise_eV": 1.047, "optical_mass_in_electron_masses": 0.19, "unscreened_plasma_energy_eV": 1.81}, "undoped_with_rigid_bands": {"fermi_level_above_the_conduction_edge_eV": 0.994, "absorption_edge's_rise_eV": 1.06, "optical_mass_in_electron_masses": 0.191, "unscreened_plasma_energy_eV": 1.8, "states_at_the_fermi_level_per_eV_cm3": 2.8e+21}}, "band_at_the_fermi_surface": {"slope_over_the_undoped_band's": 0.98, "at_each_pair_of_k_points": [0.98, 0.98], "with_only_the_seven_nearest_put_down_to_the_array": 0.97, "with_the_array's_own_slowing": 0.95, "weight_kept_percent": 97, "on_the_dopant_percent": 2.8, "mostly_in_its_shell": "s", "on_the_replaced_atom_when_undoped_percent": 1.6}, "scattering_potential_for_electrons_eV_ang3": 59.0}, "LAK, a meta-GGA made for gaps and bonding": {"k_mesh": "6×6×6, shifted off Γ", "spin": "It was run without spin.", "outcome": "Each dopant gives 1 free electron to the host's conduction band, or 4.5×10²⁰ cm⁻³.", "gap_change_eV": -0.009, "conduction_edge": {"shift_eV": -0.069, "weight_kept_percent": 99, "on_the_dopant_percent": 1.5}, "valence_edge": {"shift_eV": -0.06, "weight_kept_percent": 99, "on_the_dopant_percent": 1.5}, "free_electrons": {"with_the_dopant": {"fermi_level_above_the_conduction_edge_eV": 0.867, "fermi_level_above_the_valence_edge_eV": 1.204, "absorption_edge's_rise_eV": 0.904, "optical_mass_in_electron_masses": 0.188, "unscreened_plasma_energy_eV": 1.82}, "undoped_in_a_uniform_background": {"gap_change_eV": -0.005, "fermi_level_above_the_conduction_edge_eV": 0.859, "absorption_edge's_rise_eV": 0.9, "optical_mass_in_electron_masses": 0.184, "unscreened_plasma_energy_eV": 1.84}, "undoped_with_rigid_bands": {"fermi_level_above_the_conduction_edge_eV": 0.861, "absorption_edge's_rise_eV": 0.907, "optical_mass_in_electron_masses": 0.184, "unscreened_plasma_energy_eV": 1.84, "states_at_the_fermi_level_per_eV_cm3": 2.7e+21}}, "band_at_the_fermi_surface": {"slope_over_the_undoped_band's": 0.98, "at_each_pair_of_k_points": [0.98, 0.98], "with_only_the_seven_nearest_put_down_to_the_array": 0.97, "with_the_array's_own_slowing": 0.96, "weight_kept_percent": 97, "on_the_dopant_percent": 2.7, "mostly_in_its_shell": "s", "on_the_replaced_atom_when_undoped_percent": 1.5}, "scattering_potential_for_electrons_eV_ang3": 63.0}}, "run_times": ["PBEsol relaxation of a doped cell in VASP, 6 runs (64 atoms): 267 to 494 s each on 8 vCPUs (AMD EPYC, Intel Xeon).", "r²SCAN relaxation of a doped cell in VASP, 2 runs (64 atoms): 687 to 3,078 s each on 32 vCPUs (AMD EPYC, Intel Xeon).", "r²SCAN bands of the doped cell in VASP (64 atoms): 1,514 s on 32 vCPUs (AMD EPYC).", "r²SCAN stress of the doped cell in VASP (64 atoms): 1,717 s on 32 vCPUs (AMD EPYC).", "r²SCAN stress of the undoped cell in VASP (64 atoms): 1,483 s on 32 vCPUs (AMD EPYC).", "r²SCAN bands of the undoped cell in VASP (64 atoms): 1,337 s on 32 vCPUs (AMD EPYC).", "r²SCAN bands of the undoped cell with carriers in a uniform background in VASP (64 atoms): 1,053 s on 32 vCPUs (Intel Xeon).", "TASK bands of the doped cell in VASP (64 atoms): 1,237 s on 32 vCPUs (AMD EPYC).", "TASK bands of the undoped cell in VASP (64 atoms): 1,021 s on 32 vCPUs (Intel Xeon).", "TASK bands of the undoped cell with carriers in a uniform background in VASP (64 atoms): 1,226 s on 32 vCPUs (AMD EPYC).", "LAK bands of the doped cell in VASP (64 atoms): 1,574 s on 32 vCPUs (AMD EPYC).", "LAK bands of the undoped cell in VASP (64 atoms): 1,173 s on 32 vCPUs (AMD EPYC).", "LAK bands of the undoped cell with carriers in a uniform background in VASP (64 atoms): 1,298 s on 32 vCPUs (AMD EPYC).", "HSE06 bands of the doped cell in VASP (64 atoms): 5,730 s on 32 vCPUs (AMD EPYC).", "HSE06 bands of the undoped cell in VASP (64 atoms): 4,522 s on 32 vCPUs (Intel Xeon).", "HSE06 bands of the undoped cell with carriers in a uniform background in VASP (64 atoms): 6,129 s on 32 vCPUs (Intel Xeon)."]}